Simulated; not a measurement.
{"formula": "CoP", "space_group": "Pnma", "property": "band gap", "method": {"name": "HSE06, without phonons or spin–orbit coupling", "program": "dft", "known_error": "In our tests HSE06 closed several narrow gaps, of up to 0.3 eV, and an optical one of 0.75 eV. A zero can also be false where the real crystal has a lower symmetry."}, "notes": ["The run keeps the crystal's symmetry, so it could miss a gap that needs orbitals or charges to order."], "caution": "The crystal's structure or ground state is in some doubt; see the notes after the results.", "values": {"band_gap_eV": 0.0, "sizes_of_the_largest_moments_within_atomic_spheres_μB": {"Co": 0.42}}, "structure": {"cell": {"a": 5.004, "b": 3.259, "c": 5.546}, "sites": [["Co", "4c", -0.0016, 0.25, 0.2014], ["P", "4c", 0.1923, 0.25, 0.581]], "relaxed_in": "r²SCAN", "starting_structure": "a measured one from the Crystallography Open Database"}, "ground_state": {"method": "r²SCAN", "program": "dft", "energy_above_hull_meV_per_atom": 0, "band_gap_eV": 0.0, "magnetic_order": "ferromagnetic"}, "notes_on_the_results": {"notes": ["Neither spin has a gap at the Fermi level in HSE06.", "The remaining notes are on the crystal's structure and ground state.", "Learned potentials relaxed some other structures of this formula and put them higher, and DFT didn't calculate them, so one may still be lower.", "DFT often gives a metal weak moments that the real one lacks, so this one's may not be real."]}, "run_times": {"this_property": ["HSE06 single point with band energies (8 atoms, 250 k-points, bands at 9 k-points, spin-polarised): 8.4 min on 16 vCPUs (Intel Xeon).", "HSE06 single point (8 atoms, 250 k-points, spin-polarised): 91 s on 16 vCPUs (Intel Xeon).", "Together these used 2.7 vCPU-hours."]}}